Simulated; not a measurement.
{"formula": "Ba2CdS3", "space_group": "Pnma", "property": "phonon spectrum", "method": {"name": "harmonic phonons by finite displacements in r²SCAN+rVV10", "program": "The DFT code for the forces and phonopy 4.13 for the interpolation, with our own scripts for the force constants and sums", "known_error": "In our tests of r²SCAN on insulators without moments, the highest optical frequency at Γ, without any longitudinal shift, was typically 1.3% from the measured one (91 crystals) and the entropy at 298 K 1.2% (62), with nine in ten within about 6 and 4%, but one soft polar mode was 30% too low."}, "notes": ["The force constants are from frozen waves at 8 distinct wavevectors, on a superlattice that is at least 8 Å across.", "The LO–TO splitting is from Born charges and ε∞ found by perturbation theory with r²SCAN.", "The optical frequencies at Γ are without the shift of the longitudinal modes.", "On a superlattice under 10 Å across the displacements may be off by 5% or more, since it has few of the long waves on which they rest.", "The sums over the modes are given whether or not the crystal survives to each temperature, and leave out anharmonicity and thermal expansion.", "An instability between the calculated wavevectors could be missed, as could a weak one to a uniform strain.", "The Debye temperature is that of a Debye spectrum with the same mean frequency, and can lie far from the usual one, which rests on the sound waves.", "The dispersion's lines are in the reciprocal axes of the conventional cell, and run from Γ up to the wave that doubles the primitive cell. A point with * is interpolated, which is least sure for the lowest branches, and can make a real mode imaginary. At ζ = 0 the longitudinal modes have their shift for that direction. On a superlattice under 10 Å across, a low mode with * can be off by half or more, as one was in our test of HfVGe.", "Wavevectors q are in the reciprocal axes of the conventional cell.", "The remaining notes are on the crystal's structure and ground state.", "The gap in r²SCAN+rVV10 is typically 20 to 30% too narrow, by our tests."], "structure": {"cell": {"a": 8.924, "b": 4.345, "c": 17.258}, "sites": [["Ba", "4c", 0.0785, 0.25, 0.2145], ["Ba", "4c", 0.2361, 0.25, 0.9578], ["Cd", "4c", 0.1215, 0.25, 0.6311], ["S", "4c", 0.0149, 0.25, 0.4038], ["S", "4c", 0.1847, 0.25, 0.775], ["S", "4c", 0.3803, 0.25, 0.5722]], "relaxed_in": "r²SCAN+rVV10", "starting_structure": "a measured one from the Crystallography Open Database"}, "values": {"has_imaginary_modes": false, "highest_frequency_cm-1": 303, "optical_frequencies_at_gamma_cm-1": [36, 40, 44, 45, 62, 64, 64, 64, 65, 66, 66, 70, 74, 74, 76, 77, 78, 80, 81, 82, 82, 83, 90, 91, 98, 99, 102, 105, 108, 110, 114, 120, 121, 129, 136, 147, 151, 152, 153, 160, 160, 165, 166, 171, 171, 175, 176, 177, 192, 200, 220, 225, 225, 225, 229, 234, 238, 248, 254, 254, 258, 262, 262, 271, 284, 289, 292, 295, 301], "highest_longitudinal_frequency_at_gamma_cm-1": 303, "frequencies_at_zone_boundary_cm-1": {"q = (0, 0, 1/2)": [22, 22, 22, 22, 38, 38, 55, 55, 58, 58, 64, 64, 68, 68, 72, 72, 74, 74, 77, 77, 80, 80, 83, 83, 90, 90, 95, 95, 102, 102, 103, 103, 116, 116, 123, 123, 133, 133, 150, 150, 153, 153, 160, 160, 165, 165, 171, 171, 176, 176, 195, 195, 220, 220, 221, 221, 232, 232, 239, 239, 253, 253, 254, 254, 262, 262, 283, 283, 294, 294, 302, 302], "q = (1/2, 0, 1/2)": [40, 40, 42, 42, 46, 46, 54, 54, 64, 64, 65, 65, 66, 66, 70, 70, 76, 76, 81, 81, 82, 82, 82, 82, 85, 85, 88, 88, 104, 104, 105, 105, 108, 108, 116, 116, 131, 131, 149, 149, 156, 156, 157, 157, 166, 166, 170, 170, 176, 176, 182, 182, 220, 220, 227, 227, 234, 234, 236, 236, 254, 254, 262, 262, 264, 264, 277, 277, 298, 298, 301, 301], "q = (1/2, 0, 0)": [40, 40, 41, 41, 49, 49, 56, 56, 59, 59, 63, 63, 67, 67, 72, 72, 73, 73, 81, 81, 82, 82, 83, 83, 88, 88, 93, 93, 100, 100, 105, 105, 106, 106, 117, 117, 131, 131, 149, 149, 156, 156, 157, 157, 166, 166, 170, 170, 175, 175, 184, 184, 219, 219, 227, 227, 233, 233, 238, 238, 254, 254, 262, 262, 268, 268, 274, 274, 298, 298, 301, 301], "q = (0, 1/2, 1/2)": [59, 59, 66, 66, 69, 69, 70, 70, 70, 70, 73, 73, 76, 76, 78, 78, 80, 80, 83, 83, 89, 89, 94, 94, 100, 100, 104, 104, 108, 108, 116, 116, 123, 123, 127, 127, 132, 132, 137, 137, 166, 166, 172, 172, 180, 180, 187, 187, 191, 191, 194, 194, 195, 195, 209, 209, 228, 228, 230, 230, 249, 249, 259, 259, 270, 270, 280, 280, 295, 295, 298, 298], "q = (0, 1/2, 0)": [60, 60, 65, 65, 67, 67, 71, 71, 71, 71, 73, 73, 76, 76, 80, 80, 80, 80, 82, 82, 92, 92, 93, 93, 100, 100, 102, 102, 113, 113, 114, 114, 123, 123, 126, 126, 133, 133, 136, 136, 166, 166, 172, 172, 179, 179, 187, 187, 192, 192, 193, 193, 196, 196, 209, 209, 227, 227, 230, 230, 249, 249, 259, 259, 270, 270, 280, 280, 295, 295, 298, 298], "q = (1/2, 1/2, 0)": [61, 61, 61, 61, 70, 70, 70, 70, 74, 74, 74, 74, 76, 76, 76, 76, 85, 85, 85, 85, 86, 86, 86, 86, 101, 101, 101, 101, 116, 116, 116, 116, 124, 124, 124, 124, 134, 134, 134, 134, 172, 172, 172, 172, 185, 185, 185, 185, 193, 193, 193, 193, 197, 197, 197, 197, 229, 229, 229, 229, 256, 256, 256, 256, 268, 268, 268, 268, 299, 299, 299, 299], "q = (1/2, 1/2, 1/2)": [61, 61, 61, 61, 70, 70, 70, 70, 74, 74, 74, 74, 78, 78, 78, 78, 85, 85, 85, 85, 87, 87, 87, 87, 101, 101, 101, 101, 116, 116, 116, 116, 125, 125, 125, 125, 134, 134, 134, 134, 172, 172, 172, 172, 184, 184, 184, 184, 194, 194, 194, 194, 197, 197, 197, 197, 229, 229, 229, 229, 256, 256, 256, 256, 268, 268, 268, 268, 299, 299, 299, 299]}, "dispersion_cm-1": {"(ζ, 0, 0)": {"ζ = 0": [0, 0, 0, 36, 40, 44, 45, 62, 64, 64, 64, 65, 66, 66, 70, 74, 74, 76, 77, 78, 80, 81, 82, 82, 83, 90, 91, 98, 99, 101, 105, 110, 114, 114, 120, 121, 129, 141, 147, 151, 152, 153, 160, 160, 165, 166, 171, 171, 176, 177, 192, 200, 202, 225, 225, 225, 229, 230, 238, 241, 254, 254, 258, 262, 262, 271, 272, 284, 289, 295, 301, 303], "ζ = 1/4*": [21, 23, 36, 43, 43, 45, 49, 56, 61, 61, 62, 66, 68, 70, 70, 71, 76, 77, 77, 80, 81, 83, 83, 84, 87, 87, 90, 94, 99, 103, 104, 108, 110, 113, 116, 120, 130, 136, 148, 151, 153, 154, 159, 159, 166, 166, 171, 171, 176, 177, 185, 190, 212, 223, 224, 229, 230, 232, 237, 240, 254, 254, 262, 262, 263, 270, 272, 279, 294, 297, 302, 302], "ζ = 1/2": [40, 40, 41, 41, 49, 49, 56, 56, 59, 59, 63, 63, 67, 67, 72, 72, 73, 73, 81, 81, 82, 82, 83, 83, 88, 88, 93, 93, 100, 100, 105, 105, 106, 106, 117, 117, 131, 131, 149, 149, 156, 156, 157, 157, 166, 166, 170, 170, 175, 175, 184, 184, 219, 219, 227, 227, 233, 233, 238, 238, 254, 254, 262, 262, 268, 268, 274, 274, 298, 298, 301, 301]}, "(0, ζ, 0)": {"ζ = 0": [0, 0, 0, 36, 40, 44, 45, 62, 64, 64, 64, 65, 66, 66, 70, 74, 74, 76, 77, 78, 80, 81, 82, 82, 83, 90, 91, 98, 99, 101, 105, 108, 110, 114, 120, 121, 129, 136, 147, 151, 153, 155, 160, 160, 165, 171, 171, 175, 176, 177, 192, 200, 209, 220, 225, 225, 225, 229, 234, 238, 248, 254, 258, 262, 262, 271, 284, 289, 292, 295, 298, 301], "ζ = 1/4*": [43, 48, 50, 52, 55, 63, 65, 66, 69, 70, 72, 74, 75, 75, 78, 79, 80, 82, 82, 84, 85, 87, 90, 92, 93, 97, 100, 102, 106, 108, 109, 110, 111, 112, 113, 116, 126, 128, 140, 140, 167, 167, 172, 172, 175, 176, 178, 179, 181, 185, 194, 197, 208, 210, 213, 213, 224, 225, 225, 229, 247, 254, 260, 263, 268, 276, 281, 288, 288, 289, 298, 299], "ζ = 1/2": [60, 60, 65, 65, 67, 67, 71, 71, 71, 71, 73, 73, 76, 76, 80, 80, 80, 80, 82, 82, 92, 92, 93, 93, 100, 100, 102, 102, 113, 113, 114, 114, 123, 123, 126, 126, 133, 133, 136, 136, 166, 166, 172, 172, 179, 179, 187, 187, 192, 192, 193, 193, 196, 196, 209, 209, 227, 227, 230, 230, 249, 249, 259, 259, 270, 270, 280, 280, 295, 295, 298, 298]}, "(0, 0, ζ)": {"ζ = 0": [0, 0, 0, 36, 40, 44, 45, 62, 64, 64, 64, 65, 66, 66, 70, 74, 74, 76, 77, 78, 80, 81, 82, 82, 83, 91, 91, 98, 99, 101, 105, 108, 110, 120, 121, 123, 133, 136, 147, 151, 152, 153, 160, 160, 165, 166, 171, 171, 175, 177, 192, 200, 215, 220, 225, 225, 225, 234, 238, 242, 248, 254, 254, 258, 262, 262, 278, 289, 292, 295, 301, 302], "ζ = 1/4*": [11, 11, 19, 31, 32, 49, 50, 54, 61, 63, 64, 64, 66, 70, 71, 71, 75, 75, 76, 78, 81, 81, 83, 83, 87, 91, 91, 98, 100, 101, 105, 105, 113, 119, 121, 123, 133, 135, 148, 151, 152, 153, 160, 160, 165, 166, 171, 171, 176, 177, 192, 198, 217, 220, 223, 223, 228, 234, 238, 241, 249, 254, 254, 256, 262, 262, 280, 287, 293, 295, 301, 302], "ζ = 1/2": [22, 22, 22, 22, 38, 38, 55, 55, 58, 58, 64, 64, 68, 68, 72, 72, 74, 74, 77, 77, 80, 80, 83, 83, 90, 90, 95, 95, 102, 102, 103, 103, 116, 116, 123, 123, 133, 133, 150, 150, 153, 153, 160, 160, 165, 165, 171, 171, 176, 176, 195, 195, 220, 220, 221, 221, 232, 232, 239, 239, 253, 253, 254, 254, 262, 262, 283, 283, 294, 294, 302, 302]}}, "density_of_states": {"bin_width_cm-1": 20, "percent_of_modes": [0, 1, 6, 17, 13, 11, 6, 2, 10, 7, 4, 7, 4, 7, 5, 1]}, "mean_frequency_cm-1": 149, "mean_frequency_by_element_cm-1": {"Ba": 88, "Cd": 108, "S": 203}, "debye_temperature_of_the_mean_frequency_K": 285, "widest_gap_cm-1": 0, "zero_point_energy_meV_per_atom": 27.7, "vibrational_free_energy_meV_per_atom": {"50 K": 27, "100 K": 22, "200 K": -1, "298 K": -35, "600 K": -181, "1000 K": -435}, "vibrational_entropy_J_per_K_mol_atoms": {"50 K": 5.2, "100 K": 14.4, "200 K": 28.3, "298 K": 37.5, "600 K": 54.4, "1000 K": 67.1}, "isochoric_heat_capacity_J_per_K_mol_atoms": {"50 K": 9.4, "100 K": 17.1, "200 K": 22.3, "298 K": 23.7, "600 K": 24.6, "1000 K": 24.8}, "isochoric_specific_heat_at_298_K_J_per_g_K": 0.294, "mean_on_site_force_constant_N_per_m": {"Ba": 72, "Cd": 102, "S": 85}, "rms_displacement_along_one_axis_at_298_K_Å": {"Ba": 0.1, "Cd": 0.104, "S": 0.104}, "rms_displacement_along_one_axis_at_0_K_Å": {"Ba": 0.04, "Cd": 0.042, "S": 0.055}, "rms_displacement_by_axis_at_298_K_Å": {"Ba": {"a": 0.103, "b": 0.095, "c": 0.103}, "Cd": {"a": 0.101, "b": 0.102, "c": 0.108}, "S": {"a": 0.103, "b": 0.102, "c": 0.107}}}, "ground_state": {"method": "r²SCAN+rVV10", "program": "dft", "energy_above_hull_meV_per_atom": 0, "magnetic_order": "none"}, "notes_on_the_results": {"notes": ["The zone's boundary is listed only where a wave doubles the cell. The softest mode there has 57% of its kinetic energy on Ba, 23% on Cd and 19% on S, and moves the atoms mostly along b.", "The spectrum has no gap wider than 6 cm⁻¹."]}, "run_times": {"this_property": ["r²SCAN+rVV10 single point, 98 runs: from 18 s (24 atoms, 48 k-points) to 71 s (48 atoms, 24 k-points) on 16 vCPUs, summing to 64 min.", "r²SCAN DFPT permittivity and Born charges with their ground state (24 atoms, 30 k-points, further k-points of its own for the field's response): 34 s on 16 vCPUs (AMD EPYC).", "phonopy, phonon spectrum and thermal properties from given force constants (24 atoms): 5 s on 4 vCPUs (AMD EPYC).", "phonopy, phonon density of states from given force constants (24 atoms): 3 s on 4 vCPUs (AMD EPYC).", "phonopy, phonon dispersion from given force constants (24 atoms): 2 s on 4 vCPUs (AMD EPYC).", "Together these used 17 vCPU-hours."]}}